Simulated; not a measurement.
{"formula": "Pt3CuAg2", "space_group": "P-3m1", "property": "Bader charges", "method": {"name": "r²SCAN, with Bader's analysis of the density", "program": "our DFT code", "known_error": "In our tests on over 100 crystals, our DFT code's and VASP's mean charges of an element differed by 0.01 e in the median, and by about 0.3 e at most, in perchlorates, where our DFT code's match a calculation with all the electrons."}, "notes": ["Sites are numbered by element in the order of the structure's list, and are given only where an element's atoms differ by 0.05 e or more.", "A Bader charge is not an oxidation state: in a salt it's usually smaller, and in an alloy it also counts how the atoms share the space.", "Our own script averages the atoms' charges, and gives any maximum of the density on a bond between two like atoms of a non-metal or metalloid to those atoms.", "Electrons between the atoms, as in an electride, count as an atom's unless the density has a maximum there.", "The values leave out spin–orbit coupling."], "values": {"mean_charges_e": {"Pt": -0.27, "Cu": 0.38, "Ag": 0.22}, "charges_of_unlike_sites_e": {"Pt1": -0.23, "Pt2": -0.29}, "mean_basin_volumes_Å3": {"Pt": 17.1, "Cu": 10.8, "Ag": 14.6}}, "structure": {"cell": {"a": 2.773, "c": 13.713}, "sites": [["Pt", "1a", 0, 0, 0], ["Pt", "2d", "1/3", "2/3", 0.3488], ["Cu", "1b", 0, 0, 0.5], ["Ag", "2d", "1/3", "2/3", 0.8259]], "relaxed_in": "r²SCAN", "starting_structure": "a calculated one from the Open Quantum Materials Database"}, "ground_state": {"method": "r²SCAN", "program": "our DFT code", "energy_above_hull_meV_per_atom": 4, "magnetic_order": "none"}, "run_times": {"this_property": ["Our DFT code, r²SCAN single point with Bader charges (6 atoms, 972 k-points): 17 s on 4 vCPUs (AMD EPYC)."]}}